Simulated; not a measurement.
{"formula": "Sr7Ca2", "space_group": "P-31m", "property": "orbital make-up of the electronic states", "method": {"name": "r²SCAN, with Löwdin's projections of the states", "program": "our DFT code", "known_error": "In our tests on 61 crystals, our DFT code and VASP agreed within 0.05 eV on a centre and 1 point on a share nine times in ten, but another choice of orbitals often changes a share by 10 to 60% of itself, and typically moves a centre by 0.1 eV, or by 0.3 for an early metal's d and 0.7 for a metal's p."}, "notes": ["Our DFT code projects the states on free atoms' orbitals, made orthogonal by Löwdin's method, and our own script averages over energy, so counts and shares are approximate.", "Densities of states are of both spins, and are converged to about 5%, except beside narrow peaks and in dips. Those at the Fermi level are averaged over about 0.1 eV, so beside a steep edge they take in its tail.", "The rest of the states lies in shells that aren't named, such as most elements' outer s, or in no orbital, as between the atoms. Most metals' empty p shells aren't projected on, so their neighbours' counts and shares take in part of that weight.", "The empty d shells of Sr and Ca are projected on for the shares, and not for the counts.", "The d shells of Sr and Ca are wide enough to take in part of the neighbours' states, so their weight at the Fermi level can be too high."], "values": {"states_at_the_fermi_level_per_eV_per_atom": 0.4, "mean_states_per_eV_per_atom_in_ranges_from_the_fermi_level": {"−1.5 to 0 eV": 0.81, "−0.3 to 0 eV": 0.47, "0 to 0.3 eV": 1.37, "0 to 1.5 eV": 1.51}, "shares_at_the_fermi_level_percent": {"Sr 4d": 65, "Ca 3d": 11, "the rest": 24}, "states_at_the_fermi_level_per_eV_per_atom_of_its_element": {"Sr 4d": 0.33, "Ca 3d": 0.2}}, "structure": {"cell": {"a": 7.352, "c": 10.381}, "sites": [["Sr", "1a", 0, 0, 0], ["Sr", "6k", 0.3359, 0, 0.3284], ["Ca", "2c", "1/3", "2/3", 0]], "relaxed_in": "r²SCAN", "starting_structure": "a calculated one from the Alexandria database"}, "ground_state": {"method": "r²SCAN", "program": "our DFT code", "energy_above_hull_meV_per_atom": null, "magnetic_order": "ferrimagnetic"}, "notes_on_the_results": {"notes": ["This analysis names no shell of its elements.", "Within 1.5 eV of the Fermi level the density of states, per eV and atom and averaged over about 0.1 eV, is highest (2.70) at the upper end of that range. Within 1.5 eV of the Fermi level it is lowest (0.32) at −0.05 eV.", "The remaining notes are on the crystal's structure and ground state.", "Each spin is spread over several atoms or lies between them. The spin density's absolute value adds up to 5.09 μB per formula unit, and the moments within atomic spheres, without their signs, to 0.15. The state that counts as parallel spins has a net moment of 1.16 μB per formula unit, though part of that state's own spin density is opposed, so that its absolute value adds up to 3.62. DFT often gives a metal weak moments that the real one lacks, so this one's may not be real."]}, "run_times": {"this_property": ["Our DFT code, r²SCAN single point with density of states (9 atoms, 144 k-points, 847-point k-mesh for the density of states, spin-polarised): 29 min on 4 vCPUs (Intel Xeon).", "Our DFT code, r²SCAN single point with density of states (9 atoms, 144 k-points, 847-point k-mesh for the density of states, spin-polarised): 8.7 min on 16 vCPUs (Intel Xeon).", "Together these used 4.3 vCPU-hours."]}}